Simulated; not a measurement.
{"formula": "CrRhPt14", "space_group": "P4/mmm", "property": "magnetocrystalline anisotropy and orbital moments", "method": {"name": "r²SCAN with spin–orbit coupling, by second variation with a local stand-in for r²SCAN's exchange–correlation kernel in the spins' response", "program": "dft", "known_error": "On 20 ferromagnetic metals in our tests, given their measured structures and orders, it had the measured easy direction for 15 and the anisotropy constant within a factor of two for 10, but another order can reverse its sign."}, "notes": ["Orbital moments are means over a site's atoms, within atomic spheres, in second variation, and positive where parallel to the atom's spin.", "With so heavy an element, second variation can be a third off a self-consistent result.", "The finest k-mesh has 6,615 points, with 137 empty bands and a smearing of 0.1 eV.", "The anisotropy is for 0 K, and includes the dipolar energy. We haven't tested the orbital moments against measurements.", "An element's sites are numbered as they come in the structure.", "The remaining notes are on the crystal's structure and ground state.", "r²SCAN puts the magnetic metals Cr, Fe and Co too low in energy beside many of their compounds, so one that has been made can seem unstable, most of all where that element is among its competing phases.", "The magnetic orders were compared without spin–orbit coupling, which is strong on Rh, and can change which is lowest.", "r²SCAN can give a metal moments that are too large, or that the real one lacks, and can choose the wrong order."], "caution": "Some of these results are doubtful; see the notes after them.", "values": {"anisotropy_constant_MJ_per_m3": -0.2, "anisotropy_energy_meV_per_magnetic_atom": -0.31, "easy_plane_at_right_angles_to": "c", "direction_is_clear_of_the_k_point_error": true, "orbital_moments_μB": {"spins along c": {"Cr": 0.11, "Rh": -0.003, "Pt1": -0.025, "Pt2": 0.034, "Pt3": 0.037, "Pt4": 0.069, "Pt5": 0.041}, "spins along [110]": {"Cr": 0.14, "Rh": -0.005, "Pt1": -0.016, "Pt2": 0.054, "Pt3": 0.027, "Pt4": 0.056, "Pt5": 0.05}}}, "structure": {"cell": {"a": 5.544, "c": 7.858}, "sites": [["Cr", "1a", 0, 0, 0], ["Rh", "1c", 0.5, 0.5, 0], ["Pt", "1b", 0, 0, 0.5], ["Pt", "1d", 0.5, 0.5, 0.5], ["Pt", "2e", 0, 0.5, 0.5], ["Pt", "2f", 0, 0.5, 0], ["Pt", "8r", 0.2489, 0.2489, 0.244]], "relaxed_in": "r²SCAN", "starting_structure": "a calculated one from the Alexandria database"}, "ground_state": {"method": "r²SCAN", "program": "dft", "energy_above_hull_meV_per_atom": 6, "magnetic_order": "ferrimagnetic"}, "notes_on_the_results": {"notes": ["Spin–orbit coupling is added to the collinear state by second variation. In r²SCAN the spin moments within atomic spheres are Cr 3.04, Rh −0.71, Pt1 −0.06, Pt2 −0.31, Pt3 −0.15, Pt4 −0.18, Pt5 −0.18 μB. The magnetic atoms are taken to be those of Cr.", "The spins lie in the plane at right angles to c. Along c they cost 0.308 meV per magnetic atom more, so K = −0.204 MJ/m³, to within about 0.090 from the k-points and their smearing.", "In meV per magnetic atom, the energy along [110] less that along c is made of −0.311 from spin–orbit coupling in second variation and +0.003 from the dipolar fields of every atom's moment (without a sample's shape). Half the change in each element's spin–orbit energy is Cr +0.203, Rh −0.417, Pt −0.616. That splits what two elements cause together equally between them, and would add up to the first part if second order were exact. Here the shares add up to −0.830, which is far from it, so they are at best a rough guide to which element causes the anisotropy."]}, "run_times": {"this_property": ["r²SCAN single point with force-theorem magnetic anisotropy, 3 runs (16 atoms, 245 k-points, spin-polarised): from 2.3 min to 13 min (6,615-point k-mesh for the non-self-consistent bands) on 16 vCPUs (Intel Xeon), summing to 26 min.", "pymatgen, Ewald sums of magnetic dipoles: 1 s on 4 vCPUs (AMD EPYC).", "Together these used 7.0 vCPU-hours."]}}